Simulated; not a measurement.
{"material": "amorphous Hf₆₀Al₄₀ oxynitride with 50% N", "nominal_atomic_percent": {"Al": 16.39, "Hf": 24.59, "N": 29.51, "O": 29.51}, "how_its_cells_were_made": "The learned potential PET-MAD-S 1.6 cooled 6 melts of about 100 atoms (starting temperature 4100 to 4500 K) at 91 to 99 K/ps, with its pressure corrected to DFT's, to 45% of their starting temperature, and then to 300 K in a few ps. VASP, in r²SCAN+rVV10 without spin, then relaxed each glass's atoms and volume at 0 K. Springs kept the hot anions from pairing. So fast a quench leaves more disorder than a real glass has, and the composition may really crystallise or unmix.", "cell": "Number 6 of 6. One cell's values scatter about the glass's.", "atoms_in_the_cell": {"Al": 17, "Hf": 24, "N": 29, "O": 30}, "structure": {"method": "A learned potential's quench, last relaxed in r²SCAN+rVV10 by our DFT code.", "cubic_cell_side_angstrom": 10.606, "positions_angstrom": {"Al": [[5.62, 1.06, 3.15], [3.38, 5.02, 7.04], [4.22, 0.05, 0.41], [0.56, 2.6, 1.8], [0.63, 9.8, 5.98], [6.38, 8.53, 10.32], [0.68, 3.46, 7.72], [6.59, 5.54, 0.69], [6.62, 8.49, 4.08], [8.67, 10.28, 3.4], [7.59, 0.74, 0.54], [5.51, 2.71, 0.67], [1.48, 0.58, 9.04], [0.67, 8.26, 3.09], [10.35, 10.29, 1.04], [0.63, 5.62, 10.02], [5.94, 4.5, 8.58]], "Hf": [[8.59, 6.64, 9.22], [3.05, 4.69, 2.21], [10.29, 1.81, 5.3], [3.82, 6.56, 10.0], [3.96, 7.99, 2.17], [8.49, 4.57, 6.53], [6.38, 1.41, 8.49], [7.98, 2.99, 3.19], [6.14, 7.46, 7.23], [5.54, 0.01, 5.89], [2.73, 3.56, 9.92], [9.05, 6.52, 1.9], [3.37, 7.4, 5.12], [0.81, 7.02, 7.28], [1.18, 8.57, 10.2], [5.49, 3.59, 5.37], [0.56, 4.76, 4.6], [6.14, 5.87, 3.39], [9.2, 7.59, 4.96], [2.45, 0.34, 3.32], [2.66, 1.66, 6.5], [9.33, 3.23, 10.23], [8.93, 10.06, 8.26], [3.65, 9.38, 8.09]], "N": [[2.82, 10.23, 9.93], [4.11, 4.8, 8.76], [4.91, 6.17, 1.24], [7.54, 4.92, 2.18], [10.44, 6.57, 3.52], [10.55, 10.35, 9.75], [6.42, 2.14, 4.49], [4.52, 0.74, 7.43], [9.82, 6.02, 6.34], [1.06, 3.2, 5.99], [1.42, 0.69, 5.05], [7.18, 5.7, 7.96], [9.31, 3.72, 4.75], [1.9, 2.23, 8.4], [5.1, 7.64, 3.83], [5.14, 8.02, 9.01], [0.03, 7.21, 9.21], [0.09, 8.47, 1.34], [2.19, 5.3, 0.31], [8.07, 1.74, 9.64], [6.66, 1.81, 1.78], [7.84, 7.43, 3.3], [2.43, 8.97, 3.28], [4.64, 8.82, 6.29], [7.49, 7.12, 0.25], [9.51, 5.25, 0.02], [10.05, 9.33, 4.25], [1.39, 3.7, 3.0], [3.81, 3.21, 0.95]], "O": [[2.85, 6.41, 3.33], [4.64, 6.12, 6.35], [2.13, 5.81, 6.01], [0.89, 0.82, 1.93], [1.28, 4.98, 8.4], [7.23, 10.04, 9.95], [1.84, 10.32, 7.44], [1.66, 8.28, 5.82], [3.72, 3.43, 6.29], [9.39, 2.74, 1.63], [0.71, 2.92, 0.01], [6.91, 5.04, 5.14], [9.03, 1.31, 3.81], [8.71, 10.45, 1.62], [6.39, 4.05, 10.28], [9.89, 0.64, 6.84], [4.16, 0.78, 4.56], [5.19, 1.32, 10.15], [4.72, 4.42, 3.67], [2.78, 7.82, 0.56], [7.21, 0.17, 7.17], [6.79, 10.19, 3.74], [4.14, 0.59, 2.11], [6.37, 3.18, 7.43], [5.2, 9.2, 0.94], [2.52, 7.62, 8.48], [10.11, 8.73, 6.97], [7.88, 8.29, 8.28], [9.54, 3.58, 8.07], [7.3, 8.26, 5.71]]}}, "density": {"method": "The volume that VASP's r²SCAN+rVV10 gave after the learned potential's quench.", "known_error": "It was 4% from the measured density (root mean square) in 45 oxide glasses and dense films.", "g_per_cm3": 7.83}, "thermal_conductivity": {"method": "Calculated by the harmonic theory of Allen and Feldman, in r²SCAN+rVV10 without spin, by our plane-wave PAW DFT code. That relaxed the cell's atoms again at its volume, to 0.003 eV/Å, and found its force constants by perturbation theory, at 500 eV and Γ. They were interpolated to 4×4×4 wavevectors, with the long-ranged forces of the Born charges. A mode's diffusivity sums its couplings to the others by the heat flux, and we gave that sum's delta function a Gaussian's standard deviation of 1.3 meV, which is four spacings of the lower half of the modes. The modes have Bose–Einstein statistics, and the structure is frozen at every temperature. Anharmonicity, the long free paths of sound waves, any electrons' heat and a film's interfaces are left out.", "known_error": "It usually reads low, and it failed its check on films. For about 55 bulk oxide glasses at room temperature, it gave a median 0.8 of the measured value, and 0.65 to 1.1 for eight in ten. About a quarter of those were measured as diffusivities, which we multiplied by our own heat capacities. For 19 oxide and nitride films the median was 0.8 too, but that range was 0.5 to 1.6, and it predicted the changes between one laboratory's films no better than assuming none. In–Zn and In–Ga–Zn oxides read 0.45 to 0.75, and no oxide of Hf or Zr could be checked. Other temperatures are nearly unchecked, and the cold values can be much lower still, as Si₃N₄'s was at 100 K.", "at_300_k_w_per_m_k": 0.764, "along_x_y_and_z_at_300_k_w_per_m_k": [0.79, 0.723, 0.778], "by_temperature_w_per_m_k": {"100 K": 0.343, "150 K": 0.488, "200 K": 0.606, "250 K": 0.696, "300 K": 0.764, "400 K": 0.851, "500 K": 0.902, "600 K": 0.932}}, "dielectric_response": {"method": "Perturbation theory in r²SCAN+rVV10 by our DFT code, on a shifted 2×2×2 mesh, with the ions' part from the harmonic modes at Γ. One soft mode can dominate that part in a cell.", "known_error": "These weren't themselves checked against measurements. In 356 oxide cells both constants were a median 2% above those of a method in VASP, whose static constant erred by about 25% against measured oxides. That one was 1.6 to 1.8 times too high for five of nine films with much La or Zr, and only 0.4 to 0.6 of the four highest measured constants, those of Nb₂O₅, SrTa₂O₆, LaLuO₃ and a bismuth borate.", "electronic_dielectric_constant": 5.16, "static_dielectric_constant": 20.6, "mean_born_charges_e": {"Al": 2.84, "Hf": 4.78, "N": -3.02, "O": -2.52}}, "run_times": ["r²SCAN+rVV10 relaxation, perturbation theory with a field and Allen–Feldman sums in our DFT code (100 atoms): 763 s on 16 vCPUs (AMD EPYC)."]}